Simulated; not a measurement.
{"formula": "Ca4GdO(BO3)3", "space_group": "Cm", "property": "the elastic constants, and the bulk, shear and Young's moduli, in a hybrid", "method": {"name": "small strains in a hybrid, starting from the crystal as relaxed in PBE0", "program": "dft", "run_in": "PBE0", "as_run": ["The DFT code strained the relaxed crystal in PBE0. Its stresses aren't corrected for its coarse k-mesh, since we make no such correction for a magnetic insulator."], "in_general": "The crystal is strained slightly along each independent direction, in the hybrid that relaxed it and its own magnetic order. Each cell's atoms are relaxed on a coarse k-mesh, and r²SCAN's change of stress on a fine one corrects for that, except in a magnetic or correlated insulator, or where a strain nearly closes r²SCAN's gap. The moduli are Hill's means at 0 K. The DFT code relaxes the crystal and each strained cell's atoms, and gives the stresses. Our own scripts combine them and fit the constants."}, "notes": ["The DFT code strained the relaxed crystal in PBE0. Its stresses aren't corrected for its coarse k-mesh, since we make no such correction for a magnetic insulator."], "structure": {"cell": {"a": 8.088, "b": 16.029, "c": 3.558, "beta": 101.35}, "sites": [["Ca", "4b", 0, 0.1128, 0], ["Ca", "4b", 0.1225, 0.318, 0.3314], ["Gd", "2a", 0.3594, 0, 0.6753], ["B", "2a", 0.7341, 0, 0.374], ["B", "4b", 0.3078, 0.1949, 0.7536], ["O", "2a", 0.1864, 0, 0.0946], ["O", "2a", 0.5603, 0, 0.2805], ["O", "4b", 0.1512, 0.1722, 0.5563], ["O", "4b", 0.3197, 0.4256, 0.4205], ["O", "4b", 0.3256, 0.2696, 0.9443], ["O", "4b", 0.4453, 0.1433, 0.7554]], "relaxed_in": "PBE0", "starting_structure": "a measured one from the Crystallography Open Database"}, "values": {"bulk_modulus_in_GPa": 104, "shear_modulus_in_GPa": 45, "Young's_modulus_in_GPa": 119}, "notes_on_the_results": {"notes": ["Elastic constants in GPa (atoms relaxed under strains of about 1%, x along a and y in the plane of a and b): C₁₁ = 173, C₁₂ = 65.8, C₁₃ = 79.9, C₂₂ = 176, C₂₃ = 67.1, C₃₃ = 166, C₄₄ = 31.9, C₅₅ = 45.9, C₆₆ = 53.4, C₁₅ = 3.2, C₂₅ = 0.7, C₃₅ = 4.9, C₄₆ = 4.9.", "A polycrystal, by Hill's mean: bulk modulus 104 GPa, shear modulus 45.3 GPa, Young's modulus 119 GPa, Poisson's ratio 0.31."]}, "run_times": {"this_calculation": ["PBE0 relaxation in a fixed cell for the elastic constants, 9 runs (36 atoms, 9 k-points, spin-polarised): from 14 min (7 steps) to 36 min (10 steps) on 16 vCPUs (AMD EPYC), summing to 3.7 h."]}}